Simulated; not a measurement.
{"formula": "Ca2Rh", "space_group": "Fm-3m", "property": "Raman spectrum", "method": {"name": "harmonic modes at Γ, from force constants by perturbation theory in r²SCAN", "program": "The DFT code, with our own scripts for the modes and their symmetries", "known_error": "In our tests on 8 metals, half of 23 measured Raman lines were met within 2.1%, but three were 13 to 15% off."}, "notes": ["The lines' areas aren't calculated.", "The k-points can move a metal's low modes far: in our tests a denser mesh raised one by half in one metal, and made a large imaginary one real in another.", "The remaining notes are on the crystal's structure and ground state.", "A real form can lie above another if it is made at high pressure or temperature. DFT can also misrank two forms, as r²SCAN puts rutile above anatase, and hcp Co above bcc."], "caution": "Some of these results are doubtful; see the notes after them.", "structure": {"cell": {"a": 6.878}, "sites": [["Ca", "8c", 0.25, 0.25, 0.25], ["Rh", "4a", 0, 0, 0]], "relaxed_in": "r²SCAN", "starting_structure": "a calculated one from the Materials Project"}, "values": {"lines_allowed_by_symmetry": 1, "strongest_line_cm-1": 199, "strongest_line_percent_of_area": null, "strongest_line_efficiency_1e-9_per_cm_per_sr": null, "total_efficiency_1e-9_per_cm_per_sr": null, "lines": [{"frequency_cm-1": 199, "symmetry": "T2g", "kinetic_energy_and_motion": "Ca 100%"}], "optical_modes_by_where_symmetry_allows_them": {"Raman": "T2g", "infrared": "T1u"}}, "ground_state": {"method": "r²SCAN", "program": "dft", "energy_above_hull_meV_per_atom": 118, "magnetic_order": "none"}, "notes_on_the_results": {"notes": ["In r²SCAN the crystal has no gap, so any laser would be in resonance.", "In its harmonic spectrum, by frozen waves, a mode at Γ or on the zone's boundary is too soft, beside the calculation's noise, to be sure of its frequency or that it's real.", "The remaining notes are on the crystal's structure and ground state.", "Another structure of this formula, one from Alexandria in space group I4/mcm, lies 101 meV per atom below the crystal."]}, "run_times": {"this_property": ["r²SCAN DFPT Γ-point phonons with their ground state (3 atoms, 14×14×14 k-mesh): 67 s on 16 vCPUs (AMD EPYC)."]}}